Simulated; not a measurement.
{"formula": "La2Ni9In", "space_group": "Cmmm", "property": "electric field gradients and quadrupole couplings", "method": {"name": "r²SCAN", "program": "our DFT code", "known_error": "In our tests on 74 crystals, none a known magnet or with a U, 83 quadrupole couplings lay typically 10% from the measured ones, but small ones can be far off, and in four salts with nearly degenerate d orbitals Fe's Mössbauer splittings were mostly 1.6 to 3 times too large."}, "notes": ["The gradients are for atoms at rest. Vzz is the tensor's principal value of largest size. A coupling is the size of eQVzz/h, for the isotope's tabulated quadrupole moment Q (Stone, IAEA, INDC(NDS)-0833, 2021). A site's number counts its element's sites in the structure's order.", "Spin–orbit coupling is left out, which can move the gradients at and beside In. In our tests it moved some heavy elements' by next to nothing, and Bi's in Bi₂Se₃ by over half.", "The gradient at Ni1, Ni2, Ni3 and Ni4 is less sure than the known error says. In our repeats of gradients over 0.3 × 10²¹ V/m² that passed our other checks, our DFT code's and VASP's sizes differed by over a quarter at 17 of 48 sites of Ni and 12 of 44 of Ir, against 4% of all others.", "The gradients are those of the magnetic state, whose order, uneven filling of the orbitals or slight distortion can give a site a gradient or an asymmetry that the structure's symmetry forbids. Where it makes a site's atoms differ, the largest is given. An NQR line leaves out the hyperfine field of that order, which would split it."], "caution": "Some of these results are doubtful; see the notes after them.", "values": {"sites": {"La": {"Vzz_1e21_V_per_m2": 8.85, "asymmetry": 0.1, "isotope": "139La", "quadrupole_coupling_size_MHz": 44.1, "highest_NQR_line_MHz": 9.44}, "Ni1": {"Vzz_1e21_V_per_m2": -2.36, "asymmetry": 0.6, "isotope": "61Ni", "quadrupole_coupling_size_MHz": 9.23, "highest_NQR_line_MHz": 4.88}, "Ni2": {"Vzz_1e21_V_per_m2": -1.9, "asymmetry": 0.46, "isotope": "61Ni", "quadrupole_coupling_size_MHz": 7.46, "highest_NQR_line_MHz": 3.86}, "Ni3": {"Vzz_1e21_V_per_m2": 1.16, "asymmetry": 0.62, "isotope": "61Ni", "quadrupole_coupling_size_MHz": 4.56, "highest_NQR_line_MHz": 2.42}, "Ni4": {"Vzz_1e21_V_per_m2": 1.76, "asymmetry": 0.02, "isotope": "61Ni", "quadrupole_coupling_size_MHz": 6.91, "highest_NQR_line_MHz": 3.45}, "In": {"Vzz_1e21_V_per_m2": -15.2, "asymmetry": 0.67, "Vzz_axis": "along b", "isotope": "115In", "quadrupole_coupling_size_MHz": 284, "highest_NQR_line_MHz": 45.5}}}, "structure": {"cell": {"a": 4.968, "b": 8.901, "c": 8.092}, "sites": [["La", "4k", 0, 0, 0.2277], ["Ni", "2b", 0.5, 0, 0], ["Ni", "4e", 0.25, 0.25, 0], ["Ni", "4f", 0.25, 0.25, 0.5], ["Ni", "8n", 0, 0.3168, 0.2443], ["In", "2c", 0.5, 0, 0.5]], "relaxed_in": "r²SCAN", "starting_structure": "a guess, made by putting other elements into another crystal's structure, and relaxing or resizing it with learned potentials"}, "ground_state": {"method": "r²SCAN", "program": "our DFT code", "energy_above_hull_meV_per_atom": 26, "magnetic_order": "ferromagnetic"}, "notes_on_the_results": {"notes": ["By Löwdin's projections, In's p orbital along the axis of Vzz holds 0.98 electrons, and the two across it 0.81 each on average. These counts move charge from anions to cations, so they compare only between sites with like neighbours, and to about 0.03 electron. In our tests an imbalance of under 0.2 electron followed the gradient poorly.", "At La, Ni1, Ni2, Ni3 and Ni4, a coarser mesh of k-points may change the gradient by up to a quarter, or by 0.04 × 10²¹ V/m² where it is small.", "The remaining notes are on the crystal's structure and ground state.", "DFT often gives a metal weak moments that the real one lacks, so this one's may not be real."]}, "run_times": {"this_property": ["Our DFT code, r²SCAN single point with electric field gradients, 2 runs (12 atoms, spin-polarised): 43 s (480 k-points) and 74 s (1,024 k-points) on 16 vCPUs (AMD EPYC).", "Our DFT code, r²SCAN single point (12 atoms, 480 k-points, spin-polarised): 52 s on 16 vCPUs (AMD EPYC).", "Together these used 45 vCPU-minutes."]}}